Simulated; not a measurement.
{"formula": "GaN", "space_group": "P6_3mc", "property": "dielectric response", "method": {"name": "r²SCAN perturbation theory, at 0 K", "program": "dft", "known_error": "In our tests against measurements, in r²SCAN, electronic permittivities of main-group and closed-shell compounds were typically 4% too high (65 crystals), and static ones under 20 were 4% off (85, mostly measured at room temperature)."}, "notes": ["The indices and the reflectance, at normal incidence, hold well below the gap and above the vibrations, and the polarisability is by Clausius and Mossotti's relation. A single permittivity is a mean over directions, and the single index and the reflectance follow from the mean electronic permittivity. The principal indices are listed lowest first, and the birefringence is their spread.", "Tensors have x along a and y in the plane of a and b, and a Born tensor is that of the atom at its site's listed position, with a row for each direction of the field.", "The listed frequencies are harmonic, at Γ and transverse, with each degenerate set given once. Stability away from Γ wasn't calculated.", "The static permittivity is for a cell that keeps its shape, so it leaves out any part from a piezoelectric strain.", "The remaining notes are on the crystal's structure and ground state.", "The gap in r²SCAN is typically 20 to 30% too narrow, by our tests."], "structure": {"cell": {"a": 3.183, "c": 5.183}, "sites": [["Ga", "2b", "1/3", "2/3", 0], ["N", "2b", "1/3", "2/3", 0.3769]], "relaxed_in": "r²SCAN", "starting_structure": "a calculated one from the Materials Project"}, "values": {"static_permittivity": 9.9, "electronic_permittivity": 5.42, "ionic_permittivity": 4.47, "refractive_index": 2.33, "principal_refractive_indices": [2.317, 2.317, 2.352], "birefringence": 0.035, "reflectance_below_the_gap": 0.159, "electronic_polarisability_Å3_per_formula_unit": 3.24, "static_permittivity_tensor": [[9.56, 0, 0], [0, 9.56, 0], [0, 0, 10.6]], "electronic_permittivity_tensor": [[5.37, 0, 0], [0, 5.37, 0], [0, 0, 5.53]], "born_charges_e": [{"site": "Ga", "mean": 2.68, "tensor": [[2.63, 0, 0], [0, 2.63, 0], [0, 0, 2.76]]}, {"site": "N", "mean": -2.68, "tensor": [[-2.63, 0, 0], [0, -2.63, 0], [0, 0, -2.76]]}], "infrared_active_frequencies_cm-1": [530, 554], "permittivity_that_each_adds": [1.68, 2.79], "other_optical_frequencies_cm-1": [143, 335, 564, 696], "highest_polar_longitudinal_frequency_cm-1": 739}, "measured": ["The measured highest zone-centre phonon that isn't an LO mode is 692 cm⁻¹, a silent mode, inactive in Raman and infrared spectra, at 300 K, by inelastic x-ray scattering, on a single crystal (Ruf et al., Physical Review Letters, 2001).", "The measured electronic permittivity is 5.11, in the basal plane, at room temperature, by infrared reflectance, on a film (Chen et al., Proceedings of SPIE, 2008).", "The measured refractive index is 2.342, for light of 1,064 nm polarised along c, by prism coupling, on a film (Sanford et al., Journal of Applied Physics, 2003).", "The measured refractive index is 2.304, for light of 1,064 nm polarised in the basal plane, by prism coupling, on a film (Sanford et al., Journal of Applied Physics, 2003).", "A measured frequency includes anharmonicity, which a harmonic one leaves out, and a mode that the measurement doesn't see can lie higher.", "An index that is measured with visible or near-infrared light lies above its long-wavelength limit, and the more so the nearer the light is to the gap.", "Measured: electronic permittivity 5.4 (wurtzite).", "Measured: electronic permittivity 5.5.", "Measured: refractive index 2.6 (at 400 nm).", "Measured: refractive index 2.33 (hexagonal, at 1240 nm, at 1 eV).", "Measured: refractive index 2.4 (wurtzite, at 555 nm, 300 K).", "Measured: static permittivity 8.9 (wurtzite).", "Measured: static permittivity 10 (wurtzite).", "Measured: static permittivity 10 (300 K).", "Measured: zone-centre LO phonon 746 cm⁻¹ (wurtzite, E1 (E perpendicular to c)).", "Measured: zone-centre LO phonon 735 cm⁻¹ (wurtzite, 298 K, A1, Raman).", "Measured: zone-centre LO phonon 742 cm⁻¹ (wurtzite, 298 K, E1, Raman)."], "ground_state": {"method": "r²SCAN", "program": "dft", "energy_above_hull_meV_per_atom": 0, "magnetic_order": "none"}, "notes_on_the_results": {"notes": ["Of the 4.47 that the ions add to the mean permittivity, 2.79 comes from the vibration at 554 cm⁻¹ (kinetic energy 83% N and 17% Ga) and 1.68 from that at 530 cm⁻¹ (83% N and 17% Ga). The polar vibrations' mean frequency, weighted by what each adds and taken over inverse squares, is 545 cm⁻¹.", "The lowest optical vibration's kinetic energy is 88% Ga and 12% N, and the highest one's 100% N."]}, "run_times": {"this_property": ["r²SCAN DFPT Γ-point phonons, permittivity and Born charges with their ground state (4 atoms, 486 k-points, 600-point k-mesh for the field's response in a reduced basis): 75 s on 4 vCPUs (Intel Xeon)."]}}